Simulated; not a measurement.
{"formula": "ZrCrCo4", "space_group": "F-43m", "property": "magnetic ground state among collinear orders", "method": {"name": "r²SCAN", "program": "dft", "known_error": "On metals of V to Ni other than oxides and halides in our tests, it told rightly whether a magnet has a net moment or is an antiferromagnet in 82 of 96, made strong magnets' net moments 14% too large on average, and gave moments to 13 of 22 that have no magnetic order. Its competing phases and elements may have used any of our builds. Put on one zero, their energies agreed within 0.13 meV per atom in nine of ten, but about one magnetic run in fifty ended in another state."}, "notes": ["The moments are spins alone, and a site's is that within a sphere whose radius is about 0.4 of its atom's shortest bond.", "Moments that are too large can reverse the polarisation's sign, as they do in iron.", "r²SCAN puts the magnetic metals Cr, Fe and Co too low in energy beside many of their compounds, so one that has been made can seem unstable, most of all where that element is among its competing phases.", "In our tests r²SCAN made most magnetic metals' net moments too large, a few by over half. A weak moment can be several times too large, and even a large one may not be real."], "caution": "Some of these results are doubtful; see the notes after them.", "structure": {"cell": {"a": 6.811}, "sites": [["Zr", "4a", 0, 0, 0], ["Cr", "4c", 0.25, 0.25, 0.25], ["Co", "16e", 0.6248, 0.6248, 0.6248]], "relaxed_in": "r²SCAN", "starting_structure": "a calculated one from the Alexandria database"}, "values": {"magnetic_order": "ferromagnetic", "kind_of_order_is_decided_in_this_method": true, "net_moment_μB_per_formula_unit": 9.85, "magnetisation_T": 1.45, "site_moments_μB": {"Zr": -0.26, "Cr": 3.3, "Co": 1.83}, "spin_polarisation_at_fermi_level_percent": -56, "list_of_orders": [{"order": "parallel spins", "energy_meV_per_magnetic_atom": 0}, {"order": "spins opposed in 1/3 of the Co–Co pairs at 2.41 Å and 1/3 of the Co–Cr pairs at 2.82 Å", "energy_meV_per_magnetic_atom": 94}, {"order": "spins opposed in 1/4 of the Co–Co pairs at 2.41 Å and 1/4 of the Co–Cr pairs at 2.82 Å", "energy_meV_per_magnetic_atom": 105}, {"order": "Co opposed to Cr (spins opposed in none of the Co–Co pairs at 2.41 Å and all of the Co–Cr pairs at 2.82 Å)", "energy_meV_per_magnetic_atom": 136}]}, "ground_state": {"method": "r²SCAN", "program": "dft", "energy_above_hull_meV_per_atom": 51}, "notes_on_the_results": {"notes": ["By their coarse meshes of k-points, the list's energies can be several meV off.", "The polarisation is averaged over about 0.1 eV, and is negative since it favours the minority spin.", "The opposed moments on Zr are too small to count in the order's name, and over 0.5 μB they would make it ferrimagnetic.", "This is the lowest state found from ten collinear starts. The list's distances and energies, per Cr or Co atom, are from rougher runs with fewer k-points, on the structure relaxed from parallel spins. With the two compared states relaxed and with the full k-points, the best other state lies 71 meV per Cr or Co atom higher. The list leaves out further states, from +132 up."]}}